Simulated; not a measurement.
{"material": "amorphous SiO₂/largely crystalline HfO₂ with an oxide layer of 75% Ac and 25% Mg", "family": "dipole layers between amorphous silica and largely crystalline hafnia", "design": {"dopant": "Mg", "codopant": "Ac", "share": 75}, "added_cations_1e14_per_cm2": {"Ac": 5.44, "Mg": 1.81}, "method": "Learned potentials made this structure. NEP89 quenched the two films, and PET-MAD relaxed them, and then, with every mass set to 25 u, melted the middle of the stack at 5000 K, held it at 3200 K for 4.5 ps, cooled it to 1400 K in 9 ps and then to 100 K, and relaxed it. r²SCAN at 500 eV (PAW, Γ point, dipole correction) then relaxed it for up to 12 steps, towards 0.12 eV/Å. Atoms tagged 0 stayed where the potentials put them, and those tagged 2 moved as one body. The undoped stacks' and crystalline oxides' values were calculated beforehand in the DFT code, with the same PAW files. A threshold shift is the vacuum step of a blank, which is the same stack with a layer of HfO₂, less this stack's.", "check_against_measurements": "This method missed its check: for six elements, differences between mean shifts were 0.32 V off, where 0.25 was allowed and predicting no change gives 0.44. That supports a large change's direction, and not its size. The other quantities are unchecked. No measured shift was compared for Ac.", "limits": "There is no silicon channel, gate metal or fixed charge, and the layer was put at the interface by hand. The potentials have no explicit long-range electrostatics. PET-MAD's energies favour large dipoles more than r²SCAN's do, so it probably exaggerates differences between layers. The slab's free faces can set its gap. The melt's height is fixed by an assumed volume for each oxide, which the added thickness mostly repeats.", "note": "This is one small glass. Its step scatters from glass to glass by 0.6 to 1.2 V, depending on the layer, so only the mean of many is a prediction. A state's shares are as the DFT code divides it among the atoms, and another division would give other shares.", "zero_of_the_shifts": "The blank only adds HfO₂ to HfO₂, which should shift nothing, yet its vacuum step lies 0.26 ± 0.05 V from that of the stack with no layer, for an unknown cause. So the zero of these shifts is unsure by about that much, and those from the blank were mostly more negative than the measured ones.", "threshold_shift_of_all_cells_V": {"mean": -0.437, "standard_error": 0.076, "cells": 127, "mean_from_the_stack_with_no_layer": -0.168}, "r2SCAN": {"vacuum_step_hafnia_less_silica_eV": -1.239, "slab_gap_eV": 4.035, "highest_filled_state_shares": {"Si": 0.01, "O": 0.91, "Hf": 0.01, "Mg": 0.0, "Ac": 0.06}, "lowest_empty_state_shares": {"Si": 0.0, "O": 0.41, "Hf": 0.58, "Mg": 0.0, "Ac": 0.01}, "threshold_shift_V": -0.179, "largest_force_left_eV_per_angstrom": 0.063, "dopants": {"Ac": {"effective_coordination_number": 6.63, "oxygen_bond_angstrom": 2.584, "share_of_its_oxygens_on_Si": 0.43, "share_of_its_oxygens_on_Hf": 0.57}, "Mg": {"effective_coordination_number": 3.51, "oxygen_bond_angstrom": 1.967, "share_of_its_oxygens_on_Si": 0.57, "share_of_its_oxygens_on_Hf": 0.43}}, "Si_O_Si_bridges": 42, "oxygens_on_one_Si": 12, "O_O_bonds": 0}, "structure_from_the_learned_potentials": {"cell_angstrom": [10.5, 10.5, 29.0], "elements": "Si O O Si Si Si Si O O Si Si O Si O O O O O O Si O O Si O O O O Si O Si O Si O O O O O O Si O O O Si O Si O Si Si O Si O Si Si O O Si O O O O O O O Si O Si O O O O O O O O O Hf Hf Hf O O O Hf O Hf O Hf O Hf Hf Hf O O O Hf O O Hf Hf O O Hf Hf O O O Hf O O Hf O O Hf O O O O O Hf Hf O O Hf O O Hf O O Hf Hf O O O O O O O O O O O Hf O O O O Mg O O O O Mg Ac O O O O O O Ac Ac Ac Ac Ac", "tags": "0001100000110101011101100110010111110111010011111000110111100100101010101212122222122221221121121121212111221112112121221122122221112112112111221111111111111111111", "positions_angstrom": [[0.76, 0.581, 5.743], [4.452, 4.374, 7.909], [8.65, 3.185, 6.632], [5.445, 3.891, 11.244], [10.106, 4.771, 10.333], [4.683, 7.5, 6.442], [5.706, 1.906, 5.836], [0.191, 9.733, 6.45], [2.17, 0.05, 5.091], [8.631, 1.666, 6.043], [6.207, 6.852, 10.451], [4.636, 7.299, 10.2], [9.533, 9.768, 7.592], [4.06, 7.445, 13.643], [4.379, 6.017, 5.83], [0.831, 3.782, 10.858], [1.183, 1.844, 6.668], [0.63, 1.081, 11.306], [8.925, 4.409, 11.409], [7.337, 1.632, 11.512], [5.341, 3.475, 5.571], [5.521, 10.058, 9.349], [8.876, 3.764, 12.906], [3.704, 10.429, 7.346], [3.813, 7.754, 7.798], [3.905, 9.946, 11.822], [0.045, 6.359, 10.498], [9.352, 4.511, 7.236], [2.787, 3.875, 5.932], [2.529, 7.041, 13.683], [4.206, 8.718, 5.452], [9.351, 3.226, 17.19], [10.164, 10.152, 9.053], [8.666, 4.817, 14.057], [8.476, 2.38, 16.147], [10.286, 2.919, 13.111], [7.197, 1.58, 5.293], [6.827, 7.82, 11.547], [3.291, 4.276, 9.042], [6.133, 5.324, 10.975], [8.646, 0.603, 7.286], [4.031, 3.845, 10.4], [1.56, 3.396, 6.88], [2.054, 3.38, 8.425], [3.326, 7.256, 9.26], [1.884, 8.022, 14.864], [0.888, 7.707, 10.945], [0.939, 2.593, 11.975], [2.045, 8.099, 9.86], [7.62, 7.162, 7.591], [9.89, 1.242, 5.05], [4.726, 0.668, 8.376], [4.812, 0.184, 10.738], [2.283, 2.422, 12.844], [8.622, 8.436, 7.588], [10.053, 0.013, 10.62], [7.105, 6.846, 9.084], [4.039, 1.294, 9.755], [6.602, 2.799, 10.674], [9.582, 4.357, 8.832], [0.354, 4.46, 6.601], [10.451, 9.048, 11.279], [4.675, 0.869, 5.116], [4.265, 4.461, 6.285], [8.596, 0.726, 10.959], [3.661, 10.243, 5.72], [2.684, 5.767, 9.215], [8.454, 5.859, 7.007], [1.622, 7.467, 12.374], [5.608, 1.663, 7.453], [7.891, 2.343, 12.932], [6.298, 7.531, 6.704], [3.417, 2.608, 17.834], [6.538, 1.456, 23.948], [1.504, 5.51, 17.059], [5.1, 1.455, 22.422], [7.512, 8.975, 16.471], [10.355, 4.951, 22.418], [6.212, 10.204, 22.135], [8.982, 4.949, 23.886], [3.686, 6.711, 21.943], [10.35, 1.455, 22.419], [7.238, 10.486, 15.024], [5.097, 8.456, 22.428], [3.684, 10.208, 21.94], [7.685, 10.204, 23.52], [8.944, 3.195, 21.935], [0.879, 6.602, 18.83], [7.688, 6.703, 23.52], [7.688, 3.2, 23.518], [9.999, 8.036, 19.974], [9.15, 8.335, 15.512], [3.726, 8.46, 23.9], [0.263, 3.153, 19.66], [5.003, 4.762, 20.345], [8.938, 6.705, 21.935], [2.224, 0.828, 18.26], [9.139, 10.294, 19.617], [1.286, 8.456, 23.947], [10.479, 5.106, 20.136], [2.435, 6.705, 23.524], [7.036, 3.166, 19.763], [6.221, 3.203, 22.127], [10.052, 1.456, 20.386], [8.84, 10.123, 17.576], [3.74, 3.159, 19.844], [0.971, 3.203, 22.127], [6.543, 4.951, 23.948], [0.07, 9.614, 16.59], [6.062, 3.302, 18.095], [4.301, 10.401, 14.971], [2.437, 3.203, 23.521], [4.192, 3.884, 15.569], [0.418, 7.76, 17.309], [0.964, 6.705, 22.134], [5.069, 8.266, 20.196], [0.962, 10.206, 22.134], [4.056, 6.571, 19.801], [2.433, 10.206, 23.524], [8.978, 8.455, 23.89], [7.447, 1.046, 19.661], [5.769, 10.217, 19.563], [3.728, 1.456, 23.896], [3.693, 3.202, 21.939], [3.206, 4.56, 17.138], [6.213, 6.706, 22.136], [1.291, 4.952, 23.947], [10.349, 8.456, 22.42], [5.104, 4.952, 22.423], [7.446, 5.242, 19.61], [8.817, 3.116, 18.764], [7.483, 9.004, 19.969], [8.934, 10.206, 21.933], [0.416, 2.801, 17.624], [2.487, 7.582, 19.203], [6.538, 8.454, 23.95], [2.017, 2.121, 19.912], [4.458, 6.088, 17.764], [1.286, 1.458, 23.949], [5.131, 1.685, 20.268], [8.152, 7.115, 19.913], [7.862, 7.351, 17.914], [3.732, 4.954, 23.892], [8.978, 1.45, 23.893], [0.55, 10.321, 18.605], [8.836, 1.174, 14.623], [9.222, 4.813, 16.864], [6.023, 10.056, 17.571], [2.198, 5.491, 14.009], [10.491, 0.195, 14.836], [3.448, 3.93, 13.682], [5.88, 8.902, 13.326], [2.626, 4.837, 19.311], [3.774, 10.268, 18.7], [2.045, 10.387, 16.472], [6.079, 7.734, 15.775], [6.116, 0.571, 11.76], [5.096, 3.595, 12.766], [6.803, 5.506, 16.949], [10.398, 6.217, 15.256], [2.157, 10.47, 13.672], [5.644, 1.625, 16.048], [3.809, 8.603, 16.633]]}, "structure_after_r2SCAN": {"cell_angstrom": [10.5, 10.5, 29.0], "elements": "Si O O Si Si Si Si O O Si Si O Si O O O O O O Si O O Si O O O O Si O Si O Si O O O O O O Si O O O Si O Si O Si Si O Si O Si Si O O Si O O O O O O O Si O Si O O O O O O O O O Hf Hf Hf O O O Hf O Hf O Hf O Hf Hf Hf O O O Hf O O Hf Hf O O Hf Hf O O O Hf O O Hf O O Hf O O O O O Hf Hf O O Hf O O Hf O O Hf Hf O O O O O O O O O O O Hf O O O O Mg O O O O Mg Ac O O O O O O Ac Ac Ac Ac Ac", "tags": "0001100000110101011101100110010111110111010011111000110111100100101010101212122222122221221121121121212111221112112121221122122221112112112111221111111111111111111", "positions_angstrom": [[0.76, 0.581, 5.743], [4.452, 4.374, 7.909], [8.65, 3.185, 6.632], [5.452, 3.704, 11.055], [10.047, 4.69, 10.35], [4.683, 7.5, 6.442], [5.706, 1.906, 5.836], [0.191, 9.733, 6.45], [2.17, 0.05, 5.091], [8.631, 1.666, 6.043], [6.218, 6.667, 10.382], [4.657, 7.236, 10.207], [9.533, 9.768, 7.592], [3.803, 7.216, 13.763], [4.379, 6.017, 5.83], [0.76, 3.692, 10.865], [1.183, 1.844, 6.668], [0.372, 1.034, 11.335], [8.826, 4.285, 11.369], [7.23, 1.371, 11.332], [5.341, 3.475, 5.571], [5.513, 10.02, 9.288], [8.662, 3.504, 12.797], [3.704, 10.429, 7.346], [3.813, 7.754, 7.798], [3.768, 9.724, 11.638], [-0.015, 6.273, 10.493], [9.352, 4.511, 7.236], [2.787, 3.875, 5.932], [2.304, 6.745, 13.576], [4.206, 8.718, 5.452], [9.168, 2.587, 16.905], [10.237, 10.135, 9.004], [8.123, 4.436, 13.95], [8.206, 1.798, 15.878], [10.194, 2.968, 13.136], [7.197, 1.58, 5.293], [6.92, 7.413, 11.575], [3.286, 4.247, 9.035], [6.12, 5.077, 10.586], [8.646, 0.603, 7.286], [3.955, 3.69, 10.371], [1.56, 3.396, 6.88], [2.054, 3.38, 8.425], [3.336, 7.23, 9.257], [1.49, 7.528, 14.782], [0.843, 7.625, 10.853], [0.815, 2.511, 11.995], [1.998, 8.041, 9.77], [7.62, 7.162, 7.591], [9.89, 1.242, 5.05], [4.726, 0.668, 8.376], [4.708, 0.044, 10.669], [2.174, 2.224, 12.792], [8.622, 8.436, 7.588], [9.962, -0.1, 10.564], [7.111, 6.84, 9.05], [3.971, 1.213, 9.739], [6.54, 2.551, 10.473], [9.582, 4.357, 8.832], [0.354, 4.46, 6.601], [10.395, 8.943, 11.196], [4.675, 0.869, 5.116], [4.265, 4.461, 6.285], [8.416, 0.415, 10.74], [3.661, 10.243, 5.72], [2.708, 5.736, 9.243], [8.454, 5.859, 7.007], [1.622, 7.41, 12.246], [5.608, 1.663, 7.453], [7.885, 2.018, 12.704], [6.298, 7.531, 6.704], [3.263, 1.945, 17.366], [6.398, 0.711, 23.564], [1.438, 4.854, 16.699], [4.96, 0.71, 22.038], [7.459, 8.196, 16.179], [10.215, 4.205, 22.034], [6.072, 9.459, 21.751], [8.842, 4.204, 23.502], [3.546, 5.965, 21.559], [10.21, 0.71, 22.035], [7.124, 9.827, 14.803], [4.957, 7.711, 22.044], [3.544, 9.463, 21.556], [7.545, 9.458, 23.136], [8.804, 2.45, 21.551], [0.808, 5.896, 18.513], [7.548, 5.958, 23.136], [7.548, 2.455, 23.134], [9.918, 7.324, 19.668], [9.076, 7.679, 15.129], [3.586, 7.715, 23.516], [0.146, 2.414, 19.298], [4.888, 4.053, 20.005], [8.798, 5.96, 21.552], [2.1, 0.149, 17.884], [9.051, 9.536, 19.231], [1.146, 7.71, 23.563], [10.408, 4.369, 19.767], [2.295, 5.96, 23.141], [6.942, 2.531, 19.515], [6.081, 2.458, 21.743], [9.97, 0.698, 20.006], [8.774, 9.383, 17.213], [3.738, 2.434, 19.4], [0.831, 2.458, 21.743], [6.403, 4.206, 23.564], [0.034, 8.85, 16.19], [5.77, 2.666, 17.95], [4.204, 9.988, 14.754], [2.297, 2.458, 23.137], [4.258, 3.511, 15.26], [0.12, 6.985, 17.078], [0.824, 5.96, 21.75], [4.945, 7.568, 19.854], [0.822, 9.461, 21.75], [3.988, 5.862, 19.399], [2.293, 9.461, 23.14], [8.838, 7.71, 23.507], [7.343, 0.282, 19.271], [5.697, 9.468, 19.247], [3.588, 0.71, 23.512], [3.553, 2.456, 21.555], [3.139, 3.949, 16.826], [6.073, 5.961, 21.753], [1.151, 4.207, 23.563], [10.209, 7.71, 22.036], [4.964, 4.207, 22.04], [7.405, 4.467, 19.603], [8.668, 2.412, 18.469], [7.394, 8.215, 19.586], [8.794, 9.46, 21.549], [0.231, 2.1, 17.256], [2.426, 6.899, 18.79], [6.398, 7.709, 23.566], [1.941, 1.484, 19.487], [4.412, 5.482, 17.39], [1.146, 0.713, 23.565], [5.009, 0.918, 19.94], [8.084, 6.338, 19.441], [7.636, 6.501, 17.483], [3.592, 4.209, 23.508], [8.838, 0.705, 23.509], [0.473, 9.578, 18.224], [8.65, 0.505, 14.493], [9.065, 4.159, 16.594], [5.939, 9.2, 17.274], [2.074, 5.154, 13.645], [10.342, -0.336, 14.593], [3.457, 3.673, 13.414], [5.704, 8.584, 13.148], [2.609, 4.17, 18.93], [3.716, 9.685, 18.3], [1.941, 9.763, 16.104], [6.016, 7.086, 15.303], [5.976, 0.402, 11.713], [5.202, 3.514, 12.604], [6.565, 4.78, 15.982], [10.273, 5.545, 14.997], [2.059, 10.165, 13.538], [5.569, 0.934, 16.028], [3.767, 7.946, 16.334]]}, "run_times": ["melt and quench of 2 cells with the learned potential PET-MAD, 64 runs (163 atoms): 2,132 to 4,833 s each on 4 vCPUs (AMD EPYC, Intel Xeon).", "r²SCAN relaxation, 127 runs (163 atoms): 269 to 2,180 s each on 16 vCPUs (AMD EPYC, Intel Xeon).", "HSE06 single point, 4 runs (163 atoms): 701 to 1,604 s each on 16 vCPUs (AMD EPYC, Intel Xeon)."]}